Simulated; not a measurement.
{"material": "amorphous Ni₅₀B₃₄W₁₀Ta₆", "nominal_atomic_percent": {"B": 34.0, "Ni": 50.0, "Ta": 6.0, "W": 10.0}, "how_its_cells_were_made": "The learned potential PET-MAD-S 1.6 cooled 6 melts of about 100 atoms (starting temperature 3700 to 4100 K) at 100 to 110 K/ps, with its pressure corrected to DFT's, to 45% of their starting temperature, and then to 300 K in a few ps. VASP, in r²SCAN at one k-point, without spin, then relaxed each glass's atoms and volume at 0 K. So fast a quench leaves more disorder than a real glass has, and the composition may really crystallise or unmix.", "cell": "Number 3 of 5. One cell's values scatter about the glass's.", "atoms_in_the_cell": {"B": 34, "Ni": 50, "Ta": 6, "W": 10}, "structure": {"method": "A learned potential's quench, relaxed in r²SCAN by VASP.", "cubic_cell_side_angstrom": 9.984, "positions_angstrom": {"B": [[5.95, 0.82, 5.59], [2.43, 7.87, 2.35], [3.09, 1.02, 2.42], [0.34, 2.09, 5.86], [7.06, 4.94, 7.1], [6.82, 9.64, 0.42], [9.22, 7.78, 2.29], [1.34, 6.59, 5.49], [9.67, 6.8, 9.51], [3.38, 3.49, 6.33], [0.87, 2.2, 8.7], [7.83, 4.46, 0.47], [8.54, 4.73, 3.56], [4.04, 2.3, 7.49], [4.11, 6.1, 8.14], [3.31, 9.01, 7.82], [2.69, 7.45, 0.67], [0.2, 8.72, 7.27], [4.9, 5.76, 2.59], [0.56, 3.98, 8.81], [1.75, 5.44, 4.22], [1.18, 4.7, 7.37], [1.99, 3.87, 3.29], [8.44, 0.16, 3.31], [5.6, 4.07, 4.16], [5.96, 7.49, 5.65], [9.16, 8.62, 3.82], [3.24, 4.21, 0.35], [6.26, 6.74, 1.75], [7.89, 2.17, 7.97], [3.53, 1.34, 0.86], [9.65, 1.69, 3.0], [8.59, 9.43, 6.69], [6.52, 1.36, 9.77]], "Ni": [[6.03, 1.57, 7.69], [8.95, 8.65, 0.49], [9.68, 0.41, 4.88], [5.06, 9.07, 4.83], [4.83, 4.29, 7.65], [7.68, 6.68, 6.23], [5.3, 2.85, 5.74], [7.86, 1.35, 6.16], [0.93, 7.37, 3.63], [2.53, 3.47, 8.45], [6.71, 4.81, 2.65], [0.73, 7.05, 1.25], [8.53, 8.04, 8.21], [4.41, 1.23, 4.14], [2.99, 9.43, 1.0], [7.38, 4.35, 5.11], [9.28, 3.02, 4.45], [4.29, 7.62, 6.77], [0.37, 4.98, 2.81], [1.98, 7.55, 7.04], [5.47, 0.81, 1.67], [7.46, 9.17, 4.86], [3.61, 4.26, 4.51], [5.11, 9.89, 9.24], [0.13, 0.79, 7.38], [8.14, 6.4, 1.24], [2.19, 1.9, 6.62], [4.19, 0.45, 6.67], [9.01, 2.81, 9.54], [6.04, 6.48, 7.98], [3.05, 9.32, 3.51], [6.46, 7.79, 9.95], [8.29, 6.75, 3.7], [0.27, 0.69, 9.9], [5.42, 5.54, 5.67], [6.66, 2.96, 1.08], [8.01, 0.38, 8.74], [2.94, 5.44, 6.62], [7.24, 8.69, 2.25], [5.99, 7.07, 3.72], [8.78, 3.41, 2.06], [9.7, 5.47, 5.14], [1.41, 3.87, 5.51], [8.09, 5.7, 8.86], [9.67, 7.93, 5.61], [0.03, 6.31, 7.5], [9.87, 4.93, 0.42], [4.01, 7.76, 9.23], [4.49, 7.65, 1.79], [6.87, 3.72, 8.71]], "Ta": [[3.57, 6.97, 4.39], [6.93, 2.02, 3.67], [1.44, 2.86, 1.04], [0.72, 9.72, 2.32], [4.24, 3.15, 2.3], [2.04, 9.54, 5.7]], "W": [[2.11, 5.85, 9.24], [5.16, 5.35, 0.25], [1.75, 1.83, 3.96], [6.41, 9.0, 7.23], [2.66, 0.86, 8.85], [1.24, 8.54, 9.17], [4.68, 2.64, 9.63], [2.76, 5.6, 2.08], [9.1, 3.73, 7.0], [8.26, 1.05, 1.35]]}}, "density": {"method": "The volume that VASP's r²SCAN gave after the learned potential's quench.", "known_error": "Against 31 measured amorphous metals it was 3% high on average, and its root-mean-square error in a change was 9%.", "g_per_cm3": 10.4}, "resistivity": {"method": "Calculated by the Kubo–Greenwood formula, in r²SCAN without spin, by our plane-wave PAW DFT code, at 500 eV on a shifted 3×3×3 mesh. The formula's delta function is broadened to a half-width of 0.1 eV at 1/e of its height. The conductivity is averaged over the axes. The structure is VASP's relaxed one, with no thermal motion, so the temperature enters only by the Fermi function. Spin–orbit coupling, localisation beyond the cell, and a real sample's impurities, voids and surfaces are left out.", "known_error": "It narrowly missed our bar on 93 measured amorphous metals with under 40% of Mn, Fe and Co. It was about 10% low on average, and the root-mean-square error of the logarithm was 26% (32% among films), against 53% for one constant. By a split made afterwards, the 71 that are based on transition metals give 21% against 28%, with 83% of clearly different pairs in the right order, where our bar is 85%. All ten that measure over 300 µΩ cm came out at 0.4 to 0.7 of that. Only one of the 93 held nitrogen, and none was a boride or phosphide of an early transition metal.", "at_300_k_microohm_cm": 167.0, "at_other_broadenings_microohm_cm": {"0.05 eV": 178.0, "0.2 eV": 162.0, "0.4 eV": 163.0}, "notes_on_the_results": {"cautions": ["Among the checked alloys that were calculated at 100 to 200 µΩ cm, one constant did as well as this method (22%), so a small difference from another such alloy may not be real."]}}, "density_of_states": {"method": "Our sums over the same levels, in r²SCAN without spin, by our plane-wave PAW DFT code, each broadened by exp(−x²/s²) with s = 0.15 eV, and counting both spins.", "known_error": "It wasn't checked against measurements. A measured Sommerfeld coefficient is larger than the bare one, by the electrons' coupling to vibrations and spins.", "at_the_fermi_level_per_ev_and_atom": 0.53}, "run_times": ["r²SCAN ground state and Kubo–Greenwood sums in our DFT code (100 atoms): 146 s on 16 vCPUs (AMD EPYC)."]}